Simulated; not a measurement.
{"formula": "VOs", "space_group": "Pm-3m", "property": "surface energy and work function", "of": {"face": "(1 0 0)", "termination": "half a plane of V, with Os at 1.50 Å beneath it as cut"}, "method": {"name": "r²SCAN on a slab", "program": "dft", "known_error": "In our r²SCAN tests on four faces of Fe and Ni, work functions were 0.25 to 1.0 eV too low, and Fe's mean surface energy matched measurement; other magnets' are untested."}, "notes": ["The slab was started in the crystal's magnetic order, and no other was tried at the face.", "The surface stress is rough: in our test on one face of a metal, it went from 0.8 to 1.9 N/m with the mesh and the thickness.", "The moments are sizes, for each element's outermost atoms, however deep those lie. Each is within a sphere whose radius is about 0.4 of its atom's shortest bond, so a change in that bond at the face changes the value by that alone.", "The cut leaves half of one plane on each side, and a face that ends in a whole plane can have very different values.", "The cut breaks 44.2 V–Os (2.61 Å), 33.1 V–V (3.01 Å) and 11.0 Os–Os (3.01 Å) bonds per nm², for the two new faces together.", "The slab is bare and stoichiometric. A learned potential (PET-OMat) chose its cut and starting positions, from which r²SCAN relaxed it. A reconstruction may have been missed, and no other thickness was tried.", "The values leave out spin–orbit coupling.", "The remaining notes are on the crystal's structure and ground state.", "r²SCAN can give a metal moments that are too large, or that the real one lacks, and can choose the wrong order."], "values": {"surface_energy_J_per_m2": 3.39, "work_function_eV": 3.86, "tensile_surface_stress_averaged_over_directions_N_per_m": 6.6, "outer_atoms_move_out_from_slab_middle_A": {"V": -0.19}, "moment_within_spheres_of_topmost_atoms_μB": {"V": 1.18}, "their_moment_within_spheres_in_the_crystal_μB": {"V": 0.82}}, "structure": {"cell": {"a": 3.009}, "sites": [["V", "1a", 0, 0, 0], ["Os", "1b", 0.5, 0.5, 0.5]], "relaxed_in": "r²SCAN", "starting_structure": "a calculated one from the Materials Project", "slab": {"atoms": 20, "thickness_A": 15.0, "surface_cell": {"a": 4.26, "b": 4.26, "gamma": 90.0}}}, "ground_state": {"method": "r²SCAN", "program": "dft", "energy_above_hull_meV_per_atom": 13, "magnetic_order": "ferromagnetic"}, "notes_on_the_results": {"notes": ["Another cut of this face gives 3.09 J/m², as the mean of its two sides."]}, "run_times": {"this_property": ["The learned potential PET-OMat, first guess at the structure, which DFT may not use (2 atoms): 9 s on 4 vCPUs (AMD EPYC).", "The learned potential PET-OMat, screening and relaxations of candidate slabs, 3 runs (at most 96 atoms): from 28 s (1 face) to 35 s (7 faces) on 16 vCPUs (AMD EPYC), summing to 92 s.", "r²SCAN relaxation in a fixed cell, 3 runs (spin-polarised, cell with vacuum): from 22 s (10 atoms, 144 k-points, 5 steps) to 46 s (14 atoms, 108 k-points, 5 steps) on 16 vCPUs (AMD EPYC), summing to 97 s.", "r²SCAN relaxation in a fixed cell (14 atoms, 108 k-points, spin-polarised, cell with vacuum, 5 steps): 66 s on 4 vCPUs (AMD EPYC 9R45).", "r²SCAN single point, 6 runs (spin-polarised): from 15 s (2 atoms, 7,128 k-points) to 2.4 min (14 atoms, 234 k-points, cell with vacuum) on 4 vCPUs, summing to 5.4 min.", "r²SCAN relaxation in a fixed cell, 2 runs (spin-polarised, cell with vacuum): 28 s (20 atoms, 81 k-points, 6 steps) and 1.7 min (28 atoms, 45 k-points, 7 steps) on 16 vCPUs (AMD EPYC).", "r²SCAN single point, 2 runs (spin-polarised, cell with vacuum): 37 s (20 atoms, 169 k-points) and 95 s (28 atoms, 104 k-points) on 16 vCPUs (AMD EPYC).", "r²SCAN single point, 2 runs (4 atoms, spin-polarised): 17 s (3,718 k-points) and 82 s (3,952 k-points) on 4 vCPUs (AMD EPYC).", "Together these used 2.5 vCPU-hours.", "These runs were for 5 cuts of its faces together."]}}